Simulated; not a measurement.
{"formula": "CuTi2S4", "space_group": "Fd-3m", "property": "surface energy and work function", "of": {"face": "(1 0 0)", "terminations": ["Cu, with Ti2S4 at 1.25 Å beneath it as cut", "Ti2S4, with Cu at 1.25 Å beneath it as cut"]}, "method": {"name": "r²SCAN on a slab", "program": "dft", "known_error": "In our r²SCAN tests on four faces of Fe and Ni, work functions were 0.25 to 1.0 eV too low, and Fe's mean surface energy matched measurement; other magnets' are untested."}, "notes": ["Those differ slightly, which adds to the error of any difference between the runs, and can by itself fail a check.", "The slab was started in the crystal's magnetic order, and no other was tried at the face.", "The surface stress is rough: in our test on one face of a metal, it went from 0.8 to 1.9 N/m with the mesh and the thickness.", "The moments are sizes, for each element's outermost atoms, however deep those lie. Each is within a sphere whose radius is about 0.4 of its atom's shortest bond, so a change in that bond at the face changes the value by that alone.", "The cut breaks 8.0 Ti–S (2.45 Å) and 4.0 Cu–S (2.24 Å) bonds per nm², for the two new faces together.", "The slab's two sides differ, so its energy and stress are their means, and any pair of numbers is in the order of the terminations.", "The slab is bare and stoichiometric. A learned potential (PET-OMat) chose its cut and starting positions, from which r²SCAN relaxed it, with its middle held. A reconstruction may have been missed, and no other thickness was tried.", "The remaining notes are on the crystal's structure and ground state.", "Without a U, r²SCAN can turn an insulating sulfide or selenide with moments into a metal, as r²SCAN did GaV₄S₈ in our tests, though most such metals had no gap in HSE06 either."], "caution": "Some of these results are doubtful; see the notes after them.", "values": {"mean_surface_energy_J_per_m2": 0.56, "work_function_eV": [4.94, 5.11], "mean_tensile_surface_stress_averaged_over_directions_N_per_m": 0.1, "outer_atoms_move_out_from_slab_middle_A": [{"Cu": -1.72}, {"S": {"least": -0.01, "greatest": 0.1}, "Ti": -0.33}], "moment_within_spheres_of_topmost_atoms_μB": [{"Ti": 0.32}, {"Ti": 0.06}], "their_moment_within_spheres_in_the_crystal_μB": [{"Ti": 0.31}, {"Ti": 0.31}]}, "structure": {"origin_choice": 2, "cell": {"a": 9.982}, "sites": [["Cu", "8a", 0.125, 0.125, 0.125], ["Ti", "16d", 0.5, 0.5, 0.5], ["S", "32e", 0.2547, 0.2547, 0.2547]], "relaxed_in": "r²SCAN", "starting_structure": "a measured one from the Crystallography Open Database", "slab": {"atoms": 42, "thickness_A": 15.0, "surface_cell": {"a": 7.06, "b": 7.06, "gamma": 90.0}}}, "ground_state": {"method": "r²SCAN", "program": "dft", "energy_above_hull_meV_per_atom": 0, "magnetic_order": "ferromagnetic"}, "notes_on_the_results": {"notes": ["Relaxing moves Cu atoms by up to 1.7 Å, so the values are of a face that has rearranged, and may no longer end as it was cut.", "Another cut of this face gives 0.56 J/m², as the mean of its two sides.", "The remaining notes are on the crystal's structure and ground state.", "Only estimates put some other structures of this formula higher, so one may still be lower. They rest partly on a stored DFT result in the DFT code's r²SCAN+rVV10, shifted by a fit to the scale of the DFT code's r²SCAN, and partly on a structure that a learned potential relaxed, and DFT didn't.", "DFT often gives a metal weak moments that the real one lacks, so this one's may not be real."]}, "run_times": {"this_property": ["The learned potential PET-OMat, first guess at the structure, which DFT may not use (14 atoms): 8 s on 4 vCPUs (AMD EPYC).", "The learned potential PET-OMat, screening and relaxations of candidate slabs, 4 runs: from 70 s (at most 96 atoms, 1 face) to 3.6 min (at most 96 atoms, 7 faces) on 16 vCPUs, summing to 9.0 min.", "r²SCAN relaxation in a fixed cell, 4 runs (spin-polarised, cell with vacuum): from 57 s (28 atoms, 36 k-points, 5 steps) to 7.9 min (84 atoms, 18 k-points, 7 steps) on 16 vCPUs (AMD EPYC), summing to 14 min.", "r²SCAN single point, 10 runs (spin-polarised): from 31 s (14 atoms, 768 k-points) to 6.0 min (84 atoms, 32 k-points, cell with vacuum) on 16 vCPUs (AMD EPYC), summing to 22 min.", "r²SCAN relaxation in a fixed cell, with its SCF unconverged (42 atoms, 24 k-points, spin-polarised, cell with vacuum): 43 min on 16 vCPUs (AMD EPYC).", "r²SCAN relaxation in a fixed cell (42 atoms, 24 k-points, spin-polarised, cell with vacuum, 7 steps): 65 min on 32 vCPUs (AMD EPYC).", "Together these used 58 vCPU-hours.", "These runs were for 5 cuts of its faces together."]}}